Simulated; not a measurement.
{"material": "amorphous B₇₆Si₂₄ at 1.680 g/cm³", "family": "covalent amorphous films", "design": {"base": "B", "second": "Si", "second_percent": 24, "third": null, "third_percent": 0, "fourth": null, "fourth_percent": 0, "packing": 70}, "method": "VASP, version 6.6.1. Learned potentials (NEP89, and with Si also a NEP fitted to PBEsol) cool six melts of 100 to 155 atoms at the design's density, with springs that keep H₂, N₂ and O₂ from forming, and with Si also keep O from bonding to C or H. Each melt is cooled at four rates, and PET-MAD anneals the lowest in energy of those with no crystallites or stacked layers, so a design can end amorphous only because it was cooled faster. r²SCAN+rVV10 (PAW, one k-point) relaxes each glass's atoms at 0 K, and gives its stresses under strains of 1.5%, in which the potential proposes how the ions follow. Directions in which it slides are pinned, which can raise a modulus and lower κ, and a cell over 1.6 times as stiff as the median is left out. On four cells, r²SCAN gives the spectrum of independent electrons, whose empty bands are raised by HSE06's shift, and a finite field gives ε∞ and the Born charges, for κ. Where those miss their sum rule by over 0.015 e an atom the field is run again, and one that stays over 0.1 is left out. The index is from that ε∞, with the spectrum's dispersion. A cell has no ε∞ where its r²SCAN gap at the field's one k-point is under 0.25 eV, or where ε∞ differs by over 1.4 times between axes, is over 20, or lies far above its own spectrum's sum. Each cell's numbers of atoms are rounded so that it has an even number of electrons. The random starts are fixed, so a design always gives the same cells, and designs a point or two apart often share some.", "check_against_measurements": {"summary": "Against measurements on deposited films, at their measured densities, this method's mean error, and its root-mean-square error in a change, were: Young's modulus 15% high and 31% (9 cases, and 4 with no value); index 31% high and 76% (10 cases, and 7 with no value); dielectric constant κ 4% low and 23% (13 cases, and 1 with no value). Over amorphous materials of all sorts, they were 1% high and 2% for 50 bond lengths, and 1% high and 13% for 53 coordination numbers. The index did no better than predicting no change. No formation energy or thermal conductivity was compared.", "properties": {"Young's modulus": {"bar": "missed, with an error in a change of 31%, against a bar of 22% and 143% for predicting no change", "least_change_taken_as_resolved": "37%"}, "dielectric constant κ": {"bar": "missed, with an error in a change of 23%, against a bar of 15% and 40% for predicting no change", "least_change_taken_as_resolved": "27%"}, "mean bond length": {"bar": "missed, with an error in a change of 2.7% among films, against a bar of 2% and 22% for predicting no change", "least_change_taken_as_resolved": "4%"}, "mean coordination number": {"bar": "missed, with an error in a change of 13% (15% among films), against a bar of 10% and 69% for predicting no change", "least_change_taken_as_resolved": "17%"}}, "failed": {"refractive index": "an error in a change of 76%, against a bar of 3.5% and 18% for predicting no change"}}, "no_result": "Too few cells gave a relaxed glass. At this density 6 of the 6 melts ended with a large hole, or with no network that runs through the cell in all three directions, and are left out.", "run_times": ["melt and quenches on learned NEPs in LAMMPS, and an anneal on PET-MAD-S 1.6, 6 runs (100 atoms): 3,933 to 7,529 s each on 4 vCPUs (AMD EPYC)."]}